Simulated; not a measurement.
{"formula": "CaHBr", "space_group": "P4/nmm", "property": "band gap under pressure", "method": {"name": "r²SCAN+rVV10, from cells of slightly less and more volume with the shape and atoms relaxed, at 0 K", "program": "dft", "known_error": "In our tests of r²SCAN on nine mostly stiff crystals without moments, the gap's dE/d ln V was on average 1.0 eV from the measured one and its dE/dP 7 meV per GPa, though a soft crystal's error per GPa can be many times that."}, "notes": ["Its molecules, chains or layers are only weakly bound to one another, so the modulus, and any slope per GPa, is rough.", "The remaining notes are on the crystal's structure and ground state.", "The gap in r²SCAN+rVV10 is typically 20 to 30% too narrow, by our tests."], "structure": {"origin_choice": 2, "cell": {"a": 3.834, "c": 7.869}, "sites": [["Ca", "2c", 0.25, 0.25, 0.1637], ["H", "2a", 0.75, 0.25, 0], ["Br", "2c", 0.25, 0.25, 0.67]], "relaxed_in": "r²SCAN+rVV10", "starting_structure": "a measured one from the Crystallography Open Database"}, "values": {"gap_slope_with_pressure_meV_per_GPa": -164, "gap_slope_with_log_volume_eV": 3.72, "least_direct_gap_slope_with_log_volume_eV": 3.72, "hydrostatic_bulk_modulus_GPa": 22.7}, "ground_state": {"method": "r²SCAN+rVV10", "program": "dft", "energy_above_hull_meV_per_atom": 0, "band_gap_eV": 4.43, "magnetic_order": "none"}, "notes_on_the_results": {"notes": ["With 2% less and more volume (steps of 0.02 in ln V), and the shape and atoms relaxed, the pressure changes by +0.49 and −0.42 GPa, which is a bulk modulus of 22.7 GPa. Each 1% of volume changes a by 0.02% and c by 0.95%.", "The r²SCAN+rVV10 gap changes by −74 meV when squeezed and by +74 meV when stretched, so dE/d ln V is 3.72 eV and dE/dP is −164.0 meV per GPa.", "The gap stays direct, so the least direct gap has nearly the same slope."]}, "run_times": {"this_property": ["r²SCAN+rVV10 relaxation in a fixed cell, 5 runs (6 atoms, 384 k-points): from 11 s (1 step) to 31 s (5 steps) on 4 vCPUs, summing to 89 s.", "r²SCAN+rVV10 single point with band energies, 3 runs (6 atoms, 72 k-points): from 4 s (bands at 45 k-points) to 4 s (bands at 28 k-points) on 4 vCPUs (AMD EPYC), summing to 12 s.", "Together these used 6.7 vCPU-minutes."]}}